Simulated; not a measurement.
{"formula": "Ag2MgGaF7", "space_group": "Imma", "property": "vacancy", "of": {"defect": "Mg vacancy", "ends_as": "Ag on Mg's site beside a vacancy of Ag", "charge": 0}, "method": {"name": "r²SCAN supercell, relaxed in a fixed cell", "program": "dft", "known_error": "In 25 pure metals the vacancy's energy was 0.3 eV from the measured one on average and up to 1.1 eV off, and five vacancies other than O's in compounds with a gap were 0.2 to 1.1 eV too low; no alloy or metallic compound was checked, and of magnetic compounds only two oxides, whose O vacancies were 0.3 and 0.9 eV too high."}, "notes": ["It is in a supercell of 88 atoms that repeats every 10.6 Å.", "In the compound the chemical potential of Mg is at most its element's, and wherever it is lower, the vacancy costs less by as much.", "Only the neutral defect was calculated, though in a crystal with a gap a charged one may cost less.", "The remaining notes are on the crystal's structure and ground state.", "r²SCAN puts Cu's and Ag's filled d levels too high, so such a compound's gap is typically 1 to 2 eV too narrow, and can close."], "caution": "Some of these results are doubtful; see the notes after them.", "values": {"formation_energy_with_its_atom_put_in_its_element_eV": 9.19, "the_same_with_no_atom_moved_eV": 12.35, "element_as": "hcp Mg (space group P6_3/mmc)", "change_of_net_moment_muB": null}, "structure": {"cell": {"a": 7.255, "b": 10.188, "c": 7.671}, "sites": [["Ag", "4a", 0, 0, 0], ["Ag", "4c", 0.25, 0.25, 0.25], ["Mg", "4d", 0.25, 0.25, 0.75], ["Ga", "4b", 0, 0, 0.5], ["F", "4e", 0, 0.25, 0.8454], ["F", "8h", 0, 0.0919, 0.2831], ["F", "16j", 0.1882, 0.1141, 0.5744]], "relaxed_in": "r²SCAN", "starting_structure": "a calculated one from the Materials Cloud three-dimensional crystals database, as copied in the data set Massive Atomic Diversity"}, "ground_state": {"method": "r²SCAN", "program": "dft", "energy_above_hull_meV_per_atom": 0, "magnetic_order": "none"}, "notes_on_the_results": {"notes": ["Relaxing moves the nearest atoms: 6 F by 0.05 to 0.31 Å outwards. One Ag atom moves into the empty site and leaves its own, so the defect is an antisite beside a vacancy of Ag. The distances that shorten by 0.4 Å or more, to under 3.6 Å, are 1 Ag–F from 2.81 to 2.05 Å, 1 Ag–F from 5.16 to 2.06 Å, 1 Ag–F from 3.73 to 2.25 Å, 1 Ag–F from 4.57 to 2.27 Å, 1 Ag–F from 5.29 to 2.29 Å, 1 Ag–F from 2.88 to 2.45 Å and 3 more, which may include new bonds.", "Its spin is partly on one atom and partly spread over many, and no run began with those parts opposed, so its moment is unsure. The crystal's gap in r²SCAN is 2.21 eV, and the vacancy leaves 1.0 empty states in it, about 0.6 eV above the valence band, and 1.0 holes in the valence band or near it. Electrons or holes crowd the band of so small a cell, and an estimate of that, 0.12 eV, has been taken off the energy. Even so, the vacancy's energy can lie 0.5 eV from a lone one's.", "Many real oxides, nitrides and halides trap a hole on one or two anions beside a cation's vacancy, and a functional without exact exchange tends to spread it. So such a vacancy's empty levels may lie much deeper in the gap, and nothing here shows that it is a shallow acceptor.", "The vacancy is set against the supercell relaxed without it, which lies 0.02 eV under the undistorted crystal. One Ag lies 6.3 Å away, about as far as the supercell reaches, yet its bond to one F, which is 6.0 Å from the defect, goes from 3.10 to 3.00 Å. So the distortion may be that of the defect and its copies together, and a lone one's may differ. Those distances are from the nearer of the moved atom's old and new sites. A learned potential (PET-OMat) gave DFT its first guess, and found no other low minimum by pushing the atoms around this vacancy. Four further starting structures for DFT had a new bond between two of the vacancy's anions. Those gave no clearly lower form. The potential also relaxed nearby atoms of other elements into the empty site. Only its lowest result was a further starting structure for DFT, with one Ag moved in from 3.7 Å away. That led to the lowest form. Its lead over the other forms may include the crystal's own gain. No run began with a new bond between the anions around the site that the Ag left, which might lower the form with the moved Ag. A form with the site still empty could persist behind a barrier, which wasn't calculated. Such a search can miss a still lower form. Also relaxed: the same site from its first guess, 0.43 eV higher (its largest move is Ag's 0.71 Å and its shortest new contact is Ag–F at 2.40 Å)."]}, "run_times": {"this_property": ["The learned potential PET-OMat, relaxations of a supercell with a vacancy (87 atoms, 1 defect position): 3.0 min on 16 vCPUs (AMD EPYC).", "r²SCAN relaxation in a fixed cell, 12 runs (87 atoms, 9 k-points): from 41 s (8 steps) to 6.1 min (spin-polarised, 21 steps) on 16 vCPUs, summing to 30 min.", "r²SCAN single point, 14 runs (87 atoms): from 20 s (9 k-points) to 95 s (9 k-points, spin-polarised) on 16 vCPUs (AMD EPYC), summing to 14 min.", "r²SCAN single point, 2 runs (22 atoms): 10 s (36 k-points) and 14 s (4×4×4 k-mesh) on 4 vCPUs (AMD EPYC).", "r²SCAN relaxation in a fixed cell, 3 runs (9 k-points, 7 steps): from 1.7 min (87 atoms) to 5.3 min (87 atoms, spin-polarised) on 16 vCPUs (Intel Xeon), summing to 10 min.", "r²SCAN single point, 6 runs: from 3.1 min (88 atoms, 16 k-points) to 11 min (87 atoms, 9 k-points, spin-polarised) on 4 vCPUs (Intel Xeon), summing to 38 min.", "r²SCAN single point (87 atoms, 16 k-points, spin-polarised): 10 min on 16 vCPUs (Intel Xeon).", "Together these used 20 vCPU-hours.", "Its runs, timed or not, include those on the perfect crystal, but not any shared ones behind its element's energy.", "Besides those, the learned potential PET-OMat, relaxations with an atom of another element moved into the empty site: 19 min on 16 vCPUs (AMD EPYC), for 64 vacancies at once."]}}